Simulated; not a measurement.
{"film": "CoSi2", "face": "CoSi₂(110)", "precursor": "Co2(CO)8", "co_reactants": ["SiH3Cl"], "about": "A calculated cycle of thermal atomic layer deposition (ALD), in growth on one face of the film itself, so it says nothing of nucleation on another material. Its values are calculated, and use a measurement only where they say so. The precursor and the process may never have been tried, and volatility wasn't calculated. * marks an adsorbed species, (g) a gas and (s) a solid. Formulas show which atoms are joined, and no multiple bonds.", "caveat": "In rev-vdW-DF2's tests of this slab with Cl, CO and an adatom, a finer k-mesh than the energies' moved an energy of adsorption by up to 0.03 eV (1.8%), a wider cell (where the site was the same) by 0.02 eV (1.3%), and more held layers by 0.03 eV (1.8%), where the percentages are of those energies' mean size.", "series": ["Thermal ALD on CoSi₂(110) with SiH3Cl, in which the metal's precursor changes", "Thermal ALD on CoSi₂(110) from Co2(CO)8, in which the co-reactant changes", "Thermal ALD from Co2(CO)8 and SiH3Cl, in which the film or its face changes"], "conditions": "Co2(CO)8 at 10 Pa for 2 s, then SiH3Cl at 100 Pa for 10 s, each followed by 5 s in vacuum. Single Co(CO)4 units are in equilibrium with larger molecules, which are taken to land as such units with no barrier.", "method": {"slab": "The slab was cut from the crystal at rev-vdW-DF2's lattice (a = 5.349 Å), and is 7.6 Å thick, with its lowest 60% of atoms held and Co and Si outermost. In rev-vdW-DF2 its surface energy is 16% above that of the lowest face that was tried, (111), at chemical potentials midway between those of the film's equilibria with its two neighbouring solids.", "dft": "Plane-wave PAW DFT in our DFT code. Each adsorbed fragment and each step was calculated alone on a slab about 11 to 14 Å wide. Learned potentials proposed poses and paths, and rev-vdW-DF2 gave the structures and the adsorbates' harmonic vibrations. r²SCAN+rVV10, optB88-vdW and RPBE are single points on those. optB88-vdW is close kin to rev-vdW-DF2, so their agreement shows little. RPBE has no dispersion, and can leave a molecule unbound on those structures, which acts as a false barrier to its landing, so its kinetics means little for bulky precursors.", "network": "The steps were listed by rule: the loss of each ligand, the scissions of small fragments, chosen transfers of H and of ligands, and the ways to volatile products. A step outside that list may be faster. A metal complex or silane that any of our cycles doses is taken only in the pose in which it lands, even where a step makes it on the face. Some have a form that is lower by 0.2 to about 2 eV, so such a step can be far too slow. No step here joins C* to C2*, which can matter. ", "rates": "Harmonic transition-state theory, on the adsorbates' own modes less a saddle's lowest, with those under 50 cm⁻¹ raised to that, and ideal gases with their full entropy. There's no tunnelling, and equivalent paths count once. Diffusion and a molecule's landing in its adsorbed state are assumed to have no barrier. An atom joins or leaves a solid, with no barrier, as a bare adatom. On a flat face a lone one usually lies well above the solid, so the last ligand may leave more easily at a real step or island. A metal atom can also do so with one of the face's O, as at a kink, and in a further run with one halogen. Either can give etching, which may or may not be real. Where DFT's layers of a compound film's own elements, or of Al or Zn, gather into islands, atoms also pass straight between those and the solids, which can speed etching as well as growth, though a step's values are a lone adatom's. Other atoms first have to leave theirs.", "simulation": "Our own mean-field rate equations, with 15 sites a nm² and nothing fitted to measurements, ran from the clean face for up to 100 cycles. Residues can go on building up for thousands, so even a growth that isn't marked as still changing may later fall, or stop. By-products never return, one with a metal, Si or B but no C or H leaves no faster than its vapour pressure in that functional allows (where it isn't also a reactant, and the calculated solids and 100 Pa of O2 can make it up; RPBE's is often many powers of ten above the others', and can give false etching), and the face keeps its structure. In a cycle, residues stay on top and block the face, and a solid that their chemical potentials favour is only noted. The precursor was also run by itself, on the steps that all its cycles on this face share, and once more with its metal's carbides, nitrides, oxides and phosphides free to grow and one atomic layer of the film within reach. Any carbon of its own can also become graphite, with no barrier, in a third such run, and in no other. In those three its own O, and its N except on a nitride, are crowded as its other fragments are. No other solid has a surface of its own, so the model can miss the growth of an oxide that ends a real window. The cycles ended sooner only where they repeated exactly, or were very slow to integrate. Any others are marked as still changing if their deposit varied by over 5% plus 0.005 atoms a nm² in the last 30, unless they swing. A swing's mean can depend on the time steps. The metal and each calculated compound of the film's two elements can grow, with no barrier to nucleation or to mixing, though a bare metal atom reaches a compound only through its pure solid, and one atomic layer of the earlier film can react in each cycle, or in the whole of a reactant's run by itself. Many windows rest on that depth. Si or B that nothing takes up stays adsorbed, so its dose limits itself by assumption. Bare foreign adatoms that are under 1e-20 a site name no solid, unless the face also holds islands of them, or bare carbon chains.", "crowding": "A fragment's binding weakens as in DFT's layers of it, or of one with the same two or more atoms other than H, and steeply beyond the densest, which a small cell can make too sharp for a large ligand. Any other, and NH3, is raised by the layer's spreading pressure times its van der Waals footprint, and if it's volatile by at most its binding. Any attraction in DFT's layers is left out, unless single atoms gather into islands. A gas with a calculated vapour pressure counts as volatile above 1e-4 Pa, a sharp switch that can itself start or stop the growth. Only this cycle's own layers lend their curves, so another cycle on this face may crowd the same fragment differently. A molecule that may lie on top of the layer takes almost no room, so one that evaporates slowly can pile up past a layer. A metal complex's saddle is raised as its reactants are, and any other by the mean of its two sides. There are no hydrogen bonds between unlike species, so NH3 and H2O are hindered too much. In 5678 of our rev-vdW-DF2 calculations of a fragment or a saddle in a layer of another, made after this rule was chosen, the mean rise was 0.52 eV, and 0.80 eV by this rule, whose mean error was 0.50 eV (77% of the rises' mean size). 40% of those layers were of O, CO, Cl or F, and 75% on pure metals. A full layer can jam, since a step's products need their whole size in it, which can give a false lack of growth. Growth can be very sensitive to those sizes: making one residue 7% smaller cut one cycle's a hundredfold, and giving fragments that differ only in H their own sizes, in place of one, moved some onsets by over 200 K, in several functionals alike. The model also assumes that H crowds only H, that bare metal atoms crowd only each other, that a co-reactant's own O, N, halogen, Si, B, Al or Zn species crowd only each other (but for O beside a halide or oxide precursor), and that all the rest crowd each other. In DFT's layers those groups do crowd each other. The assumption stands in for a real layer's defects and for reactions on top of it, so the groups' amounts can add up to more than a real face holds. One further run has a single group."}, "checks_against_measurements": ["This model missed our pass mark against published processes (70% of each outcome right, and temperatures within 50 K, better than guessing their median and 75% in order). So did an earlier version, whose cases guided its changes. It ran at its own doses, on flat faces, and is fitted to no case, but wasn't built blind to any. Growth counted, self-limited or not, at any temperature that the paper tried, unless one foreign solid stayed favoured. The figures are rev-vdW-DF2's. Its new cases are too few for a pass. Of 6 processes that grew the metal, it grew it in 3, but all of those are just old cases with one more dose. In 6 that grew an oxide or a nitride, it grew no metal, but nothing else either. For 7 precursors, its temperatures of decomposition were a mean 219 K from the published ones (42% of the absolute temperature; +162 K with its sign), or 120 K (23%; +40 K) if their carbon can become graphite, against 85 K for guessing their median. Many of the published ones are only upper bounds, and one is disputed. On the old cases, which are no test of the changes, it grew the metal in 19 of the 24 that did (RPBE in 4, and rev-vdW-DF2 in 2 if every adsorbate crowds every other), and wrongly in 3 of the 11 that didn't. It was off by 78 K (16%; +58 K) in 18 lowest reported temperatures of growth, against 47 K for guessing, and by 267 K (50%; +255 K) in 8 of decomposition, or 126 K (24%; +37 K) with graphite, against 86 K. Temperatures outside 50 to 650 °C count as those ends, and without graphite 9 of the 15 precursors didn't decompose below 650 °C. Most of the processes that grew the metal burn the ligands of Ru, Rh or Ir, and none confirms the model's growth from a chloride, or of a silicide or an aluminide.", "The model also missed our pass mark on published processes for Co, Cu, Ni, Pt, W and four nitrides, with no silicide or aluminide among them. They were listed beforehand, but the model was then changed after runs on closely related cycles, and a few weren't calculated. In rev-vdW-DF2 it grew the metal in 13 of 15 that did (7 if every adsorbate crowds every other, and 4 in RPBE), though two of those were only a Cu precursor's own decomposition. The count stayed at 13 until more of nitrogen's steps were added, which made it 14, but that came after these results had been seen, so the gain is no test. It grew the metal in just 2 of 12 more that had been set aside as poorer tests. It grew a conducting nitride in 2 of 10 that did, and only from 450 °C. Of 28 that gave an oxide, another nitride or nothing, it wrongly grew the conductor in 11 (4 with that crowding), and nothing in 14. With O₂ or O₃ as the only co-reactant, all 12 processes of Co, Cu, Ni and W really gave oxides, but it gave the metal in 7. It was off by a mean 122 K (23% of the absolute temperature; +89 K with its sign) in 11 lowest reported temperatures of growth, most of all on the nitrides, against 79 K for guessing their median. In 11 temperatures of decomposition, many only bounds and none on Cu or Ni, it was off by 264 K (51%; +264 K), or 135 K (26%; +84 K) with graphite, against 66 K. Those figures count as 650 °C the 2 that didn't grow below that, and the 7 that didn't decompose (1 with graphite).", "Against the tabulated enthalpies of 26 whole reactions of 12 precursors (halides, carbonyls and RuO₄), for each molecule of precursor, the mean absolute error was 1.57 eV (47% of the mean size) in rev-vdW-DF2, 1.59 (47%) in r²SCAN+rVV10, 1.94 (57%) in optB88-vdW and 1.76 (52%) in RPBE. Every one was too far uphill in every method, so the methods' spread doesn't show this error. VASP repeated three of them in all but RPBE, and was a further 0.05 to 0.36 eV uphill (2% to 13% of the error). In rev-vdW-DF2, 93 differences between them of over 0.3 eV (5.1 on average) were 15% off, and 95% had the right sign. So rev-vdW-DF2 missed our pass mark (0.5 eV and 15%). For 3 that burn two precursors' ligands, the mean absolute error was 5.53 eV (8.9% of the mean size) in rev-vdW-DF2, 4.46 (7.1%) in r²SCAN+rVV10, 5.67 (9.1%) in optB88-vdW and 4.88 (7.8%) in RPBE. So rev-vdW-DF2 missed our pass mark (the same).", "Against 15 barriers of small molecules on Ru, Rh, Ir and NiAl, derived from measurements (three are those of functionals that match molecular beams, one of them RPBE), the mean absolute error was 0.41 eV (46% of the mean size) in rev-vdW-DF2, 0.50 (55%) in r²SCAN+rVV10, 0.35 (39%) in optB88-vdW and 0.16 (18%) in RPBE. On average rev-vdW-DF2 put the 7 from the gas 0.56 eV (77%) too low, the 5 splittings on the surface 0.29 eV (31%) too low and the 3 recombinations 0.28 eV (22%) too high. In rev-vdW-DF2, 29 differences between them of over 0.2 eV (0.87 on average) were 58% off, and 86% had the right sign. So rev-vdW-DF2 missed our pass mark (0.2 eV and 25%, with differences under 50% off and 85% right in sign). RPBE met it. Trends between faces are barely tested. No measured case had a halogen, a precursor or a large ligand, or was on Mo or a silicide.", "Against 9 binding energies of H, O and small molecules on Ru, Rh and Ir, derived from measurements, the mean absolute error was 0.33 eV (29% of the mean size) in rev-vdW-DF2, 0.49 (43%) in r²SCAN+rVV10, 0.33 (29%) in optB88-vdW and 0.29 (25%) in RPBE. In rev-vdW-DF2, all of them were too strong. RPBE's error is mostly that of NH₃ and two alkanes, which it binds too weakly or not at all. In rev-vdW-DF2, 7 differences between them of over 0.2 eV (0.61 on average) were 25% off, and 100% had the right sign. So rev-vdW-DF2 missed our pass mark (0.2 eV and 25%, with differences under 50% off and 85% right in sign). Trends between faces are barely tested. No measured case had a halogen, a precursor or a large ligand, or was on Mo or a compound."], "this_network": {"fragments": 57, "steps": {"with a saddle": 80, "with no saddle on their lowest proposed path": 2, "dropped, since a fragment of theirs falls apart by itself": 2}, "layers": 16}, "how_steps_are_given": "Each functional's list is the reaction energy and the barrier (electronic, in eV), and log10 of the rate constant per second at 200, 300 and 400 °C. All are for the bare face, and count from reactants that lie apart, so crowding changes them. A rate is the constant times each reactant's coverage, and a landing's is for one site at its dose's pressure. The bonds and the prefactor are rev-vdW-DF2's, and the prefactor goes with the electronic barrier at 300 °C. The lists of fastest steps rank only scissions, chosen transfers and desorption, and not additions or most other reverse steps, which may be faster.", "cycle": {"simulation": "rev-vdW-DF2's at 175 °C", "outcome": "self-limited growth, off the film's composition, with solid C favoured", "its last cycle's balance for each Co atom, to two figures, without traces but with side reactions, which an endless supply of gas can make huge": "Co(CO)4(g) + 1.7 SiH3Cl(g) → CoSi(s) + 0.25 SiHCl3(g) + 0.49 SiCl2(g) + 4 CO(g) + 2.5 H2(g)", "route": "One closed route along that cycle's net flows, for one unit of CoSi. Others run beside it, so its net reaction needn't be the balance.", "net": {"reaction": "Co(CO)4(g) + 2 SiH3Cl(g) → CoSi(s) + SiCl2(g) + 4 CO(g) + 3 H2(g)", "electronic energy, and free energy at 200, 300 and 400 °C with each gas at 1 bar, in eV": {"rev-vdW-DF2": [2.28, -0.99, -1.6, -2.21], "r²SCAN+rVV10": [2.92, -0.35, -0.96, -1.58], "optB88-vdW": [2.48, -0.79, -1.41, -2.02], "RPBE": [2.37, -0.9, -1.51, -2.12]}, "agreement": "The functionals agree on the sign at 300 °C, where they differ by up to 0.64 eV, or 47% of its mean size.", "by_other_methods": {"about": "Enthalpy at 298 K, partly from measurement. The gases and the solid's free atoms are in each method, in Gaussians, with rev-vdW-DF2's vibrations. The atoms condense by their elements' measured enthalpies of sublimation (CRC Handbook, 2000), and a compound forms from its elements in rev-vdW-DF2. It has no spin–orbit coupling, whose lowering of a heavy atom would put deposition further downhill. No rate or simulation uses it. Against the tabulated enthalpies of 12 reductions of gaseous halides and oxides by H₂, the mean absolute error was 0.46 eV (20% of the mean size) in ωB97M-V, 0.55 (23%) in ωB97M(2) and 0.35 (15%) in CCSD(T). So ωB97M-V missed our pass mark (0.5 eV and 15%). On the 26 reactions by which the slabs' methods were checked, the mean absolute error was 0.72 eV (21% of the mean size) in ωB97M-V, 0.85 (25%) in ωB97M(2) and 0.32 (9.4%) in CCSD(T). On the 3 that burn ligands, the mean absolute error was 1.68 eV (2.7% of the mean size) in ωB97M-V, 1.68 (2.7%) in ωB97M(2) and 0.32 (2.1%) in CCSD(T) (on the 1 that gave a value). No scored case had Rh or Ir. The double hybrid ωB97M(2) can break down on Ni and Co complexes: it gives 4.0 eV for Ni(CO)4 → Ni + 4 CO, over twice CCSD(T)'s 1.9. No scored case had Co.", "enthalpy_at_25_°C_eV": {"ωB97M-V": 0.05, "ωB97M(2)": 3.03}}}, "doses": [{"dose": "Co2(CO)8", "sum": "Co(CO)4(g) + SiCl* → CoSi(s) + 4 CO(g) + Cl*", "steps": [{"step": "Co(CO)4(g) → Co(CO)4*", "rev-vdW-DF2": [-1.82, 0.0, 2.8, 3.7, 3.7], "r²SCAN+rVV10": [-2.02, 0.0, 3.7, 3.7, 3.7], "optB88-vdW": [-1.77, 0.0, 3.1, 3.7, 3.7], "RPBE": [-0.4, 0.0, 1.3, 0.7, 0.4]}, {"step": "Co(CO)4* → Co(CO)3* + CO*", "rev-vdW-DF2": [-2.02, 0.0, 13.0, 13.1, 13.1], "r²SCAN+rVV10": [-2.07, 0.0, 13.0, 13.1, 13.1], "optB88-vdW": [-2.01, 0.0, 13.0, 13.1, 13.1], "RPBE": [-2.28, 0.0, 13.0, 13.1, 13.1], "bonds_at_the_saddle": "Co–C 3.75 Å", "log10_prefactor": 13.1}, {"step": "Co(CO)3* → Co(CO)2* + CO*", "rev-vdW-DF2": [-0.3, 0.31, 9.8, 10.4, 10.8], "r²SCAN+rVV10": [-0.3, 0.44, 8.4, 9.2, 9.7], "optB88-vdW": [-0.36, 0.28, 10.1, 10.6, 10.9], "RPBE": [-0.39, 0.3, 9.9, 10.4, 10.8], "bonds_at_the_saddle": "Co–C 2.16 Å", "log10_prefactor": 13.1}, {"step": "Co(CO)2* → Co(CO)* + CO*", "note": "Its lowest proposed path had no saddle. Any further barrier is the height of a pose on that path over the lowest one.", "rev-vdW-DF2": [-1.37, 0.12, 12.2, 12.5, 12.7], "r²SCAN+rVV10": [-1.51, 0.19, 11.4, 11.8, 12.1], "optB88-vdW": [-1.23, 0.22, 11.1, 11.6, 11.9], "RPBE": [-1.32, 0.22, 11.1, 11.6, 12.0], "log10_prefactor": 13.5}, {"step": "Co(CO)* → Co* + CO*", "rev-vdW-DF2": [-0.18, 0.56, 6.8, 7.8, 8.5], "r²SCAN+rVV10": [-0.1, 0.66, 5.8, 7.0, 7.8], "optB88-vdW": [-0.23, 0.59, 6.5, 7.6, 8.3], "RPBE": [-0.23, 0.62, 6.2, 7.3, 8.1], "bonds_at_the_saddle": "Co–C 2.11 Å", "log10_prefactor": 12.7}, {"step": "SiCl* → Cl* + Si*", "rev-vdW-DF2": [0.43, 0.95, 2.8, 4.5, 5.8], "r²SCAN+rVV10": [0.47, 1.23, -0.3, 2.0, 3.6], "optB88-vdW": [0.31, 0.86, 3.8, 5.4, 6.5], "RPBE": [0.6, 1.21, 0.0, 2.2, 3.8], "bonds_at_the_saddle": "Si–Cl 2.77 Å", "log10_prefactor": 12.9}, {"step": "CO* → CO(g)", "times": "4", "rev-vdW-DF2": [1.72, 1.72, -1.8, 1.2, 3.3], "r²SCAN+rVV10": [1.85, 1.85, -3.2, 0.1, 2.4], "optB88-vdW": [1.71, 1.71, -1.7, 1.3, 3.4], "RPBE": [1.39, 1.39, 1.7, 4.1, 5.8], "log10_prefactor": 16.3}, {"step": "Co* → Co(s)", "reaction_energy_eV": {"rev-vdW-DF2": 1.18, "r²SCAN+rVV10": 1.08, "optB88-vdW": 1.07, "RPBE": 1.26}}, {"step": "1/2 Co(s) + Si* → 1/2 CoSi2(s)", "times": "2", "reaction_energy_eV": {"rev-vdW-DF2": -0.68, "r²SCAN+rVV10": -0.55, "optB88-vdW": -0.61, "RPBE": -0.56}}, {"step": "CoSi2(s) → CoSi(s) + Si*", "reaction_energy_eV": {"rev-vdW-DF2": 0.18, "r²SCAN+rVV10": 0.16, "optB88-vdW": 0.19, "RPBE": 0.08}}]}, {"dose": "SiH3Cl", "sum": "2 SiH3Cl(g) + Cl* → SiCl2(g) + 3 H2(g) + SiCl*", "steps": [{"step": "SiH3Cl(g) → SiH3Cl*", "times": "2", "rev-vdW-DF2": [-0.44, 0.0, 5.0, 5.0, 4.9], "r²SCAN+rVV10": [-0.51, 0.0, 5.0, 5.0, 4.9], "optB88-vdW": [-0.49, 0.0, 5.0, 5.0, 4.9], "RPBE": [0.16, 0.16, 0.3, 0.9, 1.3]}, {"step": "SiH3Cl* → SiH2Cl* + H*, with no saddle by assumption", "times": "2", "note": "Many starts of SiH3Cl* fell apart as they relaxed on the learned potential PET-MAD, so the simulation lets it split and rejoin with no saddle, beside any path that has one. DFT didn't test that.", "reaction_energy_eV": {"rev-vdW-DF2": -0.92, "r²SCAN+rVV10": -1.23, "optB88-vdW": -0.77, "RPBE": -0.81}}, {"step": "SiH2Cl* → SiHCl* + H*", "times": "2", "rev-vdW-DF2": [0.05, 0.11, 12.4, 12.6, 12.7], "r²SCAN+rVV10": [0.01, 0.17, 11.8, 12.1, 12.3], "optB88-vdW": [0.07, 0.11, 12.4, 12.6, 12.7], "RPBE": [0.03, 0.05, 13.0, 13.1, 13.1], "bonds_at_the_saddle": "Si–H 2.24 Å", "log10_prefactor": 13.6}, {"step": "SiHCl* → SiCl* + H*", "times": "2", "rev-vdW-DF2": [-0.46, 0.03, 13.0, 13.0, 13.0], "r²SCAN+rVV10": [-0.69, 0.0, 13.0, 13.1, 13.1], "optB88-vdW": [-0.3, 0.14, 11.8, 12.0, 12.2], "RPBE": [-0.51, 0.0, 13.0, 13.1, 13.1], "bonds_at_the_saddle": "Si–H 2.16 Å", "log10_prefactor": 13.3}, {"step": "SiCl* + Cl* → SiCl2*", "rev-vdW-DF2": [0.48, 0.82, 4.3, 5.8, 6.9], "r²SCAN+rVV10": [0.7, 1.01, 2.3, 4.2, 5.5], "optB88-vdW": [0.32, 0.79, 4.6, 6.1, 7.1], "RPBE": [0.48, 0.82, 4.3, 5.8, 6.9], "bonds_at_the_saddle": "Si–Cl 2.61 Å", "log10_prefactor": 13.1}, {"step": "SiCl2* → SiCl2(g)", "rev-vdW-DF2": [2.17, 2.17, -5.4, -1.6, 1.0], "r²SCAN+rVV10": [2.61, 2.61, -10.1, -5.4, -2.2], "optB88-vdW": [2.15, 2.15, -5.2, -1.4, 1.2], "RPBE": [1.51, 1.51, 1.6, 4.2, 6.0], "log10_prefactor": 17.5}, {"step": "2 H* → H2*", "times": "3", "rev-vdW-DF2": [0.13, 0.34, 10.7, 11.4, 11.8], "r²SCAN+rVV10": [0.29, 0.49, 9.2, 10.1, 10.7], "optB88-vdW": [0.09, 0.34, 10.7, 11.4, 11.8], "RPBE": [0.07, 0.31, 11.1, 11.7, 12.1], "bonds_at_the_saddle": "H–H 1.38 Å", "log10_prefactor": 14.4}, {"step": "H2* → H2(g)", "times": "3", "rev-vdW-DF2": [0.39, 0.39, 11.3, 11.8, 12.2], "r²SCAN+rVV10": [0.52, 0.52, 9.9, 10.7, 11.2], "optB88-vdW": [0.36, 0.36, 11.6, 12.1, 12.4], "RPBE": [0.22, 0.22, 13.0, 13.1, 13.1], "log10_prefactor": 15.3}]}]}, "competing_reactions": {"fastest_steps_of_each_reactant_and_ligand": {"Co(CO)4*": [{"step": "Co(CO)4* → Co(CO)3* + CO*", "values": "as above"}, {"step": "Co(CO)4* → Co(CO)4(g)", "rev-vdW-DF2": [1.82, 1.82, 0.3, 3.6, 5.8], "r²SCAN+rVV10": [2.02, 2.02, -1.8, 1.8, 4.3], "optB88-vdW": [1.77, 1.77, 0.9, 4.0, 6.2], "RPBE": [0.4, 0.4, 13.0, 13.1, 13.1], "log10_prefactor": 19.6}], "SiH3Cl*": [{"step": "SiH3Cl* → SiH3Cl(g)", "rev-vdW-DF2": [0.44, 0.44, 11.3, 11.9, 12.3], "r²SCAN+rVV10": [0.51, 0.51, 10.5, 11.3, 11.7], "optB88-vdW": [0.49, 0.49, 10.8, 11.5, 11.9], "RPBE": [-0.16, 0.0, 13.0, 13.1, 13.1], "log10_prefactor": 15.7}, {"step": "SiH3Cl* → SiH2Cl* + H*", "rev-vdW-DF2": [-0.92, 0.06, 11.6, 11.6, 11.7], "r²SCAN+rVV10": [-1.23, 0.08, 11.4, 11.5, 11.5], "optB88-vdW": [-0.77, 0.05, 11.7, 11.7, 11.8], "RPBE": [-0.81, 0.05, 11.7, 11.7, 11.8], "bonds_at_the_saddle": "Si–H 1.51 Å", "log10_prefactor": 12.2}, {"step": "SiH3Cl* → SiH3* + Cl*", "rev-vdW-DF2": [-0.94, 0.48, 7.8, 8.7, 9.3], "r²SCAN+rVV10": [-1.18, 0.43, 8.3, 9.1, 9.6], "optB88-vdW": [-0.81, 0.56, 7.0, 8.0, 8.7], "RPBE": [-0.76, 0.65, 6.0, 7.2, 8.0], "bonds_at_the_saddle": "Si–Cl 2.19 Å", "log10_prefactor": 12.9}], "CO*": [{"step": "CO* → CO(g)", "values": "as above"}, {"step": "CO* → C* + O*", "rev-vdW-DF2": [-0.12, 2.06, -9.5, -5.8, -3.2], "r²SCAN+rVV10": [-0.36, 2.14, -10.3, -6.5, -3.8], "optB88-vdW": [-0.15, 2.07, -9.5, -5.8, -3.2], "RPBE": [0.16, 2.39, -13.0, -8.6, -5.6], "bonds_at_the_saddle": "C–O 1.78 Å", "log10_prefactor": 12.4}]}, "the_precursor_alone": {"about": "One dose and purge of the precursor on the clean face at 400 °C, in rev-vdW-DF2's simulation.", "gases_given_off_less_taken_up_per_nm2": {"CO(g)": 320, "Co(CO)4(g)": -82}, "left_on_each_nm2": {"Co(CO)*": 5.5, "Co*": 5.0}, "one_of_its_routes": "Co(CO)4(g) → Co(s) + 4 CO(g)", "steps": [{"step": "Co(CO)4(g) → Co(CO)4*", "values": "as above"}, {"step": "Co(CO)4* → Co(CO)3* + CO*", "values": "as above"}, {"step": "Co(CO)3* → Co(CO)2* + CO*", "values": "as above"}, {"step": "Co(CO)2* → Co(CO)* + CO*", "values": "as above"}, {"step": "Co(CO)* → Co* + CO*", "values": "as above"}, {"step": "CO* → CO(g)", "times": "4", "values": "as above"}, {"step": "Co* → Co(s)", "values": "as above"}]}, "by_thermodynamics": {"about": "Each reactant's most favourable overall reaction by itself or with the film, whatever its rate, among the calculated solids and this network's gases, by rev-vdW-DF2's free energy at 300 °C.", "Co2(CO)8": {"reaction": "7 CoSi2(s) + Co(CO)4(g) → 8 CoSi(s) + 2 SiO2(s) + 4 SiC(s)", "electronic energy, and free energy at 200, 300 and 400 °C with each gas at 1 bar, in eV": {"rev-vdW-DF2": [-14.39, -12.35, -11.95, -11.54], "r²SCAN+rVV10": [-15.42, -13.38, -12.98, -12.57], "optB88-vdW": [-14.68, -12.64, -12.24, -11.83], "RPBE": [-11.24, -9.2, -8.8, -8.38]}, "agreement": "The functionals agree on the sign at 300 °C, where they differ by up to 4.18 eV, or 36% of its mean size."}, "SiH3Cl": {"reaction": "SiH3Cl(g) → 3/4 Si(s) + 1/4 SiCl4(g) + 3/2 H2(g)", "electronic energy, and free energy at 200, 300 and 400 °C with each gas at 1 bar, in eV": {"rev-vdW-DF2": [-0.21, -0.53, -0.59, -0.65], "r²SCAN+rVV10": [-0.18, -0.5, -0.56, -0.62], "optB88-vdW": [-0.17, -0.5, -0.56, -0.62], "RPBE": [-0.01, -0.33, -0.39, -0.45]}, "agreement": "The functionals agree on the sign at 300 °C, where they differ by up to 0.20 eV, or 38% of its mean size."}}, "decomposition_in_the_gas": {"method": "Single points in Gaussian bases in our DFT code, on PBE0-D3(BJ) structures, for the single steps that a search with the learned potential OrbMol-v2 found likeliest. Saddles have transition-state theory's rates, and bonds that break without one a ceiling, from rejoining at every collision. The rates are for 10 Pa of the vapour in 100 Pa of N2, and are forward ones alone, so less is lost where the products rejoin. Surfaces, chains and routes of several steps aren't counted, and can be far faster. Against 5 measured rates of silanes' and aluminium alkyls' eliminations at high pressure, the rates were off by a mean factor of 18.1 in ωB97M-V, 19.8 in PBE0-D3(BJ) and 86.0 in r²SCAN-D4. As free-energy barriers, in ωB97M-V, 8 differences between them of over 0.2 eV (0.68 on average) were 29% off, and 100% had the right sign. So ωB97M-V missed our pass mark (tenfold, with differences under 50% off and 85% right in sign). No transition metal's rate was checked, nor the slowing at low pressure. These rates aren't in the simulation.", "Co2(CO)8": {"fastest_at_400_°C": "Co(CO)4 → Co(CO)3 + CO", "doubts": ["Some of these results are doubtful; see the notes after them."], "log10 of a ceiling on the calculated channels' forward rate per second at 200, 300 and 400 °C": {"ωB97M-V": [3.9, 5.0, 5.7], "PBE0-D3(BJ)": [2.6, 4.2, 5.1], "r²SCAN-D4": [4.0, 2.8, 4.0], "ωB97M(2)": [-4.2, -0.1, 2.8], "CCSD(T)": [4.8, 3.4, 4.5]}, "note": "The rate also counts the bridged molecule's own channels, which fade as it splits, so it can fall with temperature.", "notes_on_the_results": {"doubts": ["ωB97M-V's energy of Co(CO)4 → Co(CO)3 + CO is 36 kJ/mol below CCSD(T)'s 147 (both electronic), so the main value is unsure.", "The energy of Co(CO)4 → Co(CO)3 + CO by ωB97M(2) lies 40 kJ/mol outside the other functionals' 111 to 160 (all electronic). Either side may be wrong."]}}, "SiH3Cl": {"fastest_at_400_°C": "SiH3Cl → SiHCl + H2", "log10 of the calculated channels' forward rate per second at 200, 300 and 400 °C": {"ωB97M-V": [-16.1, -11.2, -7.7], "PBE0-D3(BJ)": [-14.9, -10.2, -6.9], "r²SCAN-D4": [-14.4, -9.8, -6.6], "ωB97M(2)": [-17.2, -12.1, -8.5], "CCSD(T)": [-16.5, -11.5, -8.0]}}}}, "simulated_growth": {"about": "Simulated every 25 °C. Growth is the metal's atoms a nm² in the last cycle, and counts from 0.15. It's unlimited, as in chemical vapour deposition, if it's over 30 or if a dose of the precursor by itself still deposits over a quarter as much after 200 to 1,900 s of it, on the shared steps, which lack any traps or routes that this cycle's add. That deposit may then still be changing, by tenfold or more. What one reactant deposits otherwise is named at about that share, and etching is a net loss of the metal. Such rates assume an endless supply of gas. Self-limited growth needn't be saturated, since the cycle may clear the residues that stop a reactant by itself. A window is where growth is self-limited, the metal's share of the deposit is within 9 at.% of the film's, the precursor doesn't go on depositing with its residues, and no foreign solid is named. One is named only if it's favoured at the end of every dose (in unlimited growth, of the precursor's), among the elements and the incomplete set of compounds, nearly all binary, that were calculated. The face also has to hold over one atom a nm² of each of its foreign elements, even if only in whole ligands, so a solid may be favoured within a window too. Of several, the one that gains most for each of its atoms is named, though another may be more stable. All four functionals put every checked deposition from a halide, a carbonyl or RuO4 too far uphill, by about half of its enthalpy's mean size, so a lack of growth, or etching, may be false even where they agree.", "doubt": "Any metal from the precursor by itself grows at this compound face's rates, though it would soon cover the face, so such growth may be false. The precursor's carbon has no sink in the model's main runs, so any that stays shuts the face, and limits the growth by assumption. A lack of deposition by the precursor alone, or a window's upper end, is therefore no sign that it's stable. In the other limit, if its carbon can also become graphite with no barrier, which may be too easy, the precursor alone first goes on depositing at 225 °C in rev-vdW-DF2. Only bare C atoms and chains become graphite, so any other fragments can jam the face, and delay that by over 100 K. CoCl2 leaves as fast as its vapour pressure in the model allows at 275 to 325 °C in r²SCAN+rVV10. That rate is an upper bound, and the pressure can be several powers of ten off, so any etching, onset or end of growth there is unsure. Growth counts as self-limited at 225 °C in r²SCAN+rVV10, though it's unlimited at a lower temperature. Only thresholds tell the two apart, so it may still rise in step with the dose. In rev-vdW-DF2 at 225 to 400 °C a dose converts or removes nearly all of the main solid in the one layer within reach, so with a deeper reach it might go on. Near or below the simulated amounts of SiCl*, DFT's layers rebuild the face or react, so their saturation is unsure, and a real face may go on reacting. Whether rev-vdW-DF2 has a window rests on which adsorbates are assumed to crowd each other.", "rev-vdW-DF2": {"outcomes": {"50 to 75 °C": "no growth of CoSi2, with solid SiO2 favoured", "100 °C": "no growth of CoSi2, with solid C favoured", "125 to 200 °C": "self-limited growth, off the film's composition, with solid C favoured", "225 to 475 °C": "unlimited growth, with solid C favoured; a dose converts or removes nearly all of the main solid within reach, so the amounts may depend on that assumed depth", "500 to 650 °C": "unlimited growth, with solid C favoured"}, "°C": [100, 150, 200, 250, 300, 350, 400], "Co in a cycle": [0, 8.6, 14, 35, 53, 68, 110], "Si in a cycle": [0, 8.6, 14, 70, 110, 140, 220], "Co from the precursor alone, with no sink for its carbon": [0, 0.03, 0.13, 1.2, 5.4, 19, 58], "Co from the precursor alone, if its residues can form solids, and its carbon graphite, with no barrier": [0, 0.03, 0.13, 1.2, 5.4, 19, 58], "C left in broken ligands by its first dose": [0, 0, 0, 0, 0, 0, 0], "at_100_°C_where_the_cycles_give_no_growth": {"left_on_each_nm2": {"SiCl*": 9.9, "Co(CO)*": 5.6, "Co*": 5.0}, "most_limiting_step": "SiCl* → Cl* + Si*, in the dose and purge of SiH3Cl. Its barrier on the bare face is 0.95 eV. Made ten times faster both ways, it raises the growth a few cycles later from 0.00057 to 0.9, the most of 13 tried that pile up no residue. Over the last 20 of 200 more cycles the mean growth is 0.9 with that haste, and 0.00051 without."}}, "r²SCAN+rVV10": {"outcomes": {"50 to 75 °C": "no growth of CoSi2, with solid SiO2 favoured", "100 to 125 °C": "no growth of CoSi2", "150 °C": "no growth of CoSi2, with solid C favoured", "175 to 200 °C": "unlimited growth, off the film's composition, with solid C favoured", "225 °C": "self-limited growth, off the film's composition, with solid C favoured", "250 to 275 °C": "unlimited growth, off the film's composition, with solid C favoured", "300 to 325 °C": "unlimited growth, off the film's composition, with solid C favoured; a dose converts or removes nearly all of the main solid within reach, so the amounts may depend on that assumed depth", "350 to 450 °C": "unlimited growth, with solid C favoured; a dose converts or removes nearly all of the main solid within reach, so the amounts may depend on that assumed depth", "475 to 650 °C": "unlimited growth, with solid C favoured"}, "°C": [100, 150, 200, 250, 300, 350, 400], "Co in a cycle": [0.0079, 0.12, 0.82, 8.4, 10, 61, 110], "Si in a cycle": [0, 0, 0, 8.4, 10, 120, 220], "Co from the precursor alone, with no sink for its carbon": [0.0096, 0.12, 0.82, 2.6, 7.8, 24, 71], "Co from the precursor alone, if its residues can form solids, and its carbon graphite, with no barrier": [0.0096, 0.12, 0.82, 2.6, 7.8, 24, 71], "C left in broken ligands by its first dose": [0, 0, 0, 0, 0, 0, 0], "at_150_°C_where_the_cycles_give_no_growth": {"left_on_each_nm2": {"SiCl*": 9.9, "Co(CO)*": 5.6, "Co*": 5.0}, "most_limiting_step": "Co(CO)4(g) → Co(CO)4*, in the dose and purge of Co2(CO)8. Its barrier on the bare face is 0.00 eV. Made ten times faster both ways, it raises the growth a few cycles later from 0.12 to 0.24, the most of 6 tried that pile up no residue. Over the last 20 of 200 more cycles the mean growth is 0.24 with that haste, and 0.12 without."}}, "optB88-vdW": {"outcomes": {"50 °C": "no growth of CoSi2, with solid SiO2 favoured", "75 °C": "no growth of CoSi2", "100 to 175 °C": "self-limited growth, off the film's composition, with solid C favoured", "200 to 425 °C": "unlimited growth, with solid C favoured; a dose converts or removes nearly all of the main solid within reach, so the amounts may depend on that assumed depth", "450 to 650 °C": "unlimited growth, with solid C favoured"}, "°C": [100, 150, 200, 250, 300, 350, 400], "Co in a cycle": [1.4, 9.4, 34, 54, 72, 120, 290], "Si in a cycle": [1.4, 9.5, 68, 110, 140, 250, 570], "Co from the precursor alone, with no sink for its carbon": [0.0088, 0.044, 0.67, 5.1, 21, 75, 240], "Co from the precursor alone, if its residues can form solids, and its carbon graphite, with no barrier": [0.0088, 0.044, 0.67, 5.1, 21, 75, 240], "C left in broken ligands by its first dose": [0, 0, 0, 0, 0, 0, 0], "at_75_°C_where_the_cycles_give_no_growth": {"left_on_each_nm2": {"SiCl*": 9.9, "Co(CO)*": 5.6, "Co*": 5.0}, "most_limiting_step": "CO* → CO(g), in the dose and purge of Co2(CO)8. Its barrier on the bare face is 1.71 eV. Made ten times faster both ways, it raises the growth a few cycles later from 0.00055 to 0.001, the most of 13 tried that pile up no residue. Over the last 20 of 200 more cycles the mean growth is 0.00087 with that haste, and 0.00048 without."}}, "RPBE": {"outcomes": {"50 to 75 °C": "no growth of CoSi2", "100 to 125 °C": "no growth of CoSi2, with solid C favoured", "150 °C": "self-limited growth, off the film's composition, with solid C favoured", "175 °C": "self-limited growth, off the film's composition", "200 to 500 °C": "self-limited growth; a dose converts or removes nearly all of the main solid within reach, so the amounts may depend on that assumed depth", "525 to 625 °C": "unlimited growth; a dose converts or removes nearly all of the main solid within reach, so the amounts may depend on that assumed depth", "650 °C": "unlimited growth"}, "°C": [100, 150, 200, 250, 300, 350, 400], "Co in a cycle": [0.0095, 0.61, 12, 26, 29, 29, 28], "Si in a cycle": [0, 0.62, 23, 52, 58, 57, 56], "Co from the precursor alone, with no sink for its carbon": [0.015, 0.019, 0.024, 0.03, 0.042, 0.12, 0.61], "Co from the precursor alone, if its residues can form solids, and its carbon graphite, with no barrier": [0.015, 0.019, 0.024, 0.03, 0.042, 0.12, 0.61], "still_changing_in_the_last_cycle": "75 °C", "earlier_cycles_that_did_grow_where_the_last_doesn't,_if_ten_or_more": {"100 °C": 15}, "C left in broken ligands by its first dose": [0, 0, 0, 0, 0, 0, 0], "at_125_°C_where_the_cycles_give_no_growth": {"left_on_each_nm2": {"SiCl*": 7.4, "Co(CO)*": 5.5, "Co*": 5.0}, "most_limiting_step": "SiCl* → Cl* + Si*, in the dose and purge of Co2(CO)8. Its barrier on the bare face is 1.21 eV. Made ten times faster both ways, it raises the growth a few cycles later from 0.055 to 0.59, the most of 13 tried that pile up no residue. Over the last 20 of 200 more cycles the mean growth is 0.59 with that haste, and 0.055 without."}}, "rev-vdW-DF2, if every adsorbate crowds every other": {"50 °C": "no growth of CoSi2, with solid SiO2 favoured", "75 to 100 °C": "no growth of CoSi2", "125 to 150 °C": "self-limited growth, off the film's composition, with solid C favoured", "175 to 275 °C": "self-limited growth; a dose converts or removes nearly all of the main solid within reach, so the amounts may depend on that assumed depth", "300 to 350 °C": "unlimited growth; a dose converts or removes nearly all of the main solid within reach, so the amounts may depend on that assumed depth", "375 to 400 °C": "self-limited growth; a dose converts or removes nearly all of the main solid within reach, so the amounts may depend on that assumed depth", "425 to 650 °C": "no growth of CoSi2"}, "rev-vdW-DF2, if a metal atom can join or leave the film with one halogen, as at a kink": {"50 to 75 °C": "no growth of CoSi2, with solid SiO2 favoured", "100 °C": "no growth of CoSi2, with solid C favoured", "125 to 200 °C": "self-limited growth, off the film's composition, with solid C favoured", "225 to 475 °C": "unlimited growth, with solid C favoured; a dose converts or removes nearly all of the main solid within reach, so the amounts may depend on that assumed depth", "500 to 650 °C": "unlimited growth, with solid C favoured"}}, "one_simulated_cycle": {"about": "Cycle 100 of rev-vdW-DF2's simulation at 175 °C, on each nm². Only the largest amounts are given.", "doses": [{"dose": "Co2(CO)8", "gases_given_off_less_taken_up": {"CO(g)": 37, "Co(CO)4(g)": -9.1, "SiCl4(g)": 0.023, "SiCl2(g)": 0.0085}, "left_after_its_purge": {"Co(CO)*": 5.6, "Co*": 5.0, "Cl*": 4.4, "CoCl*": 2.8}, "change_in_solids": {"CoSi(s)": 6.1, "Co2Si(s)": 0.1}}, {"dose": "SiH3Cl", "gases_given_off_less_taken_up": {"H2(g)": 23, "SiH3Cl(g)": -16, "SiCl2(g)": 4.5, "SiHCl3(g)": 2.3, "SiCl4(g)": 0.023, "CO(g)": 0.02}, "left_after_its_purge": {"SiCl*": 6.2, "Co(CO)*": 5.6, "Co*": 4.9, "Cl*": 1.0}, "change_in_solids": {"CoSi(s)": 3.1, "Co2Si(s)": -0.1}}]}, "simulated_window_up_to_400_°C": {"rev-vdW-DF2": "none", "r²SCAN+rVV10": "none", "optB88-vdW": "none", "RPBE": "200 to 400 °C", "agreement": "The functionals disagree on whether there is one.", "rev-vdW-DF2, if every adsorbate crowds every other": "175 to 275 and 375 to 400 °C", "rev-vdW-DF2, if a metal atom can join or leave the film with one halogen, as at a kink": "none", "what the precursor's own deposition leaves of each window if its carbon can also become graphite with no barrier": {"RPBE": "200 to 400 °C"}, "self-limited growth, without the window's other conditions": {"rev-vdW-DF2": "125 to 200 °C", "r²SCAN+rVV10": "225 °C", "optB88-vdW": "100 to 175 °C", "RPBE": "150 to 400 °C"}}}